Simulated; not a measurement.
{"formula": "Nb6NiSn2", "space_group": "P-62m", "property": "Mössbauer parameters", "of": {"nucleus": "119Sn"}, "method": {"name": "r²SCAN", "program": "dft", "known_error": "In our tests its isomer shifts missed 27 measured ones by 0.12 mm/s on average, and its splittings were typically a quarter off, and too large for tin(II)."}, "notes": ["The parameters are for atoms at rest. Velocities are for the γ ray of 23.87 keV. The splitting has the sign of eQVzz, for the excited level's tabulated quadrupole moment Q of −132 mb (Stone, IAEA, INDC(NDS)-0833, 2021).", "The isomer shift is against CaSnO₃ or SnO₂, from the density at the nucleus by a straight line that is fitted to the measured shifts of 27 sites. How well it ranks similar crystals hasn't been tested.", "Spin–orbit coupling is left out, which can move the gradients at and beside Sn. In our tests it moved some heavy elements' by next to nothing, and Bi's in Bi₂Se₃ by over half."], "structure": {"cell": {"a": 7.398, "c": 3.479}, "sites": [["Nb", "3f", 0.3818, 0, 0], ["Nb", "3g", 0.7587, 0, 0.5], ["Ni", "1a", 0, 0, 0], ["Sn", "2d", "1/3", "2/3", 0.5]], "relaxed_in": "r²SCAN", "starting_structure": "a calculated one from the Alexandria database"}, "values": {"sites": {"Sn": {"isomer_shift_mm_per_s": 1.63, "quadrupole_splitting_mm_per_s": -1.0, "Vzz_1e21_V_per_m2": 12.1, "asymmetry": 0, "Vzz_axis": "along c"}}}, "ground_state": {"method": "r²SCAN", "program": "dft", "energy_above_hull_meV_per_atom": 108, "magnetic_order": "none"}, "notes_on_the_results": {"notes": ["By Löwdin's projections, Sn's valence shell holds 1.24 s and 3.01 p electrons, of which the p orbital along the axis of Vzz holds 0.91 electrons, and the two across it 1.05 each on average. These counts move charge from anions to cations, so they compare only between sites with like neighbours, and to about 0.03 electron. In our tests an imbalance of under 0.2 electron followed the gradient poorly. In a few test crystals an s electron was worth about +3.6 mm/s of shift, and a p electron −0.4."]}, "run_times": {"this_property": ["r²SCAN single point with electric field gradients (9 atoms, 2,783 k-points): 12 s on 16 vCPUs (AMD EPYC).", "r²SCAN single point with electric field gradients (9 atoms, 1,458 k-points): 80 s on 4 vCPUs (Intel Xeon).", "r²SCAN single point (9 atoms, 686 k-points): 56 s on 4 vCPUs (Intel Xeon).", "Together these used 12 vCPU-minutes."]}}